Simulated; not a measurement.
{"formula": "CuSbSe2", "space_group": "Pnma", "property": "point defect", "of": {"defect": "Sb on Cu's site"}, "method": {"name": "r²SCAN+rVV10 supercell at one k-point, searched from several starting structures in PBEsol, corrected for its size, and set against HSE06's band edges", "program": "VASP 6.6.1, with our DFT code for the band edges and the permittivity, and pydefect 0.10.1 for the correction", "known_error": "This sort of defect wasn't checked systematically, but donors' levels deeper than 0.1 eV were 0.4 eV from measured ones on average, and anion vacancies' 0.6 eV; formation energies were 0.5 eV off for Schottky and Frenkel pairs, nearly all in halides, and a like calculation of neutral oxygen vacancies was 0.8 eV off."}, "notes": ["Charges from +4 to +2 were calculated, in a supercell of 64 atoms whose images lie 10.2 Å apart. There, at one mean-value k-point, away from Γ, VASP relaxed ten defect structures with PBEsol, and then, with r²SCAN+rVV10, the best at each charge that the defect held. A relaxation stops, often at its first step in the second functional, once it is predicted to gain under 4 meV more in the first or 8 meV in the second, and that gain is counted. One that runs out of steps may have up to 50 meV left. The size correction (after Kumagai and Oba) uses a static permittivity of 16 to 55 by axis.", "Only the nearest neighbours are listed, so longer bonds may be left out.", "The remaining notes are on the crystal's structure and ground state.", "r²SCAN+rVV10 puts Cu's and Ag's filled d levels too high, so such a compound's gap is typically 0.6 to 1.1 eV too narrow, and can close."], "caution": "Some of these results are doubtful; see the notes after them.", "values": {"host_band_gap_eV": 1.21, "stable_charges": [2, 1, 0], "further_charges_may_be_stable": true, "transition_levels": [{"charges": "+2/+1", "above_valence_band_eV": 1.17, "below_conduction_band_eV": 0.04, "kind": "shallow donor"}, {"charges": "+1/0", "above_valence_band_eV": 1.2, "below_conduction_band_eV": 0.01, "kind": "shallow donor"}], "formation_energy_with_fermi_level_at_valence_band_top_eV": {"+2": 0.71, "+1": 1.88, "0": 3.07}, "formation_energy_with_fermi_level_in_mid_gap_eV": 1.92, "growth_for_these_energies": {"favours_the_defect": "most", "chemical_potentials_from_elements_at_0_K_eV": {"Sb": 0.0, "Cu": -0.02}, "in_equilibrium_with": ["elemental Sb", "solid Sb₂Se₃ from the Materials Project"]}, "opposite_growth": {"chemical_potentials_from_elements_at_0_K_eV": {"Sb": -0.34, "Cu": -0.14}, "in_equilibrium_with": ["solid Cu₃Se₂ from the Materials Project", "solid Sb₂Se₃ from the Materials Project"], "adds_to_formation_energy_eV": 0.23}}, "structure": {"cell": {"a": 6.347, "b": 3.969, "c": 14.923}, "sites": [["Cu", "4c", 0.2462, 0.25, 0.1716], ["Sb", "4c", 0.2749, 0.25, 0.9404], ["Se", "4c", 0.1213, 0.25, 0.3236], ["Se", "4c", 0.3756, 0.25, 0.5972]], "relaxed_in": "r²SCAN+rVV10", "starting_structure": "a calculated one from the Materials Project"}, "ground_state": {"method": "r²SCAN+rVV10", "program": "our DFT code", "energy_above_hull_meV_per_atom": 0, "magnetic_order": "none"}, "notes_on_the_results": {"notes": ["Aligned by the mean electrostatic potential, HSE06's valence-band top lies 0.41 eV below r²SCAN+rVV10's, and its conduction-band bottom 0.09 eV above r²SCAN+rVV10's, whose gap is 0.70 eV with the supercell's settings. These values leave out spin–orbit coupling, which narrows the ground state's gap by 0.04 eV. Unless it is said below, a deep level stays put while those edges move, so its depth changes by that edge's shift.", "The level (+2/+1) is shallow: no supercell had that charge, and a hydrogen-like model with a calculated band mass of 0.51 free-electron masses binds it by roughly 0.04 eV. The level (+1/0) is shallow: no supercell had that charge, and a hydrogen-like model with a calculated band mass of 0.51 free-electron masses binds it by roughly 0.01 eV.", "At a charge of +2, it has 4 Se at 2.69 to 2.73 Å, where Cu had 4 Se at 2.40 Å, and lies 0.4 Å off the site.", "No run was made at a charge of +1 and 0, so a deeper state there isn't ruled out. No run was made at a negative charge, since the search stops where PBEsol shows no level of the defect's own for more electrons, so such a state isn't ruled out."]}, "run_times": {"this_property": ["Our DFT code, r²SCAN single point, 2 runs (16 atoms): 11 s (24 k-points) and 31 s (112 k-points) on 4 vCPUs (AMD EPYC).", "Our DFT code, r²SCAN single point with band energies, 3 runs (16 atoms, 72 k-points): from 9 s (bands at 32 k-points) to 17 s (bands at 95 k-points) on 16 vCPUs (AMD EPYC), summing to 36 s.", "Our DFT code, r²SCAN single point with band energies, 2 runs (16 atoms): 22 s (72 k-points, bands at 6 k-points) and 24 s (64 k-points, bands at 4 k-points) on 4 vCPUs (AMD EPYC).", "Our DFT code, HSE06 single point with band energies (16 atoms, 64 k-points, bands at 3 k-points): 3.3 min on 32 vCPUs (AMD EPYC).", "Our DFT code, HSE06 single point (16 atoms, 64 k-points): 2.2 min on 32 vCPUs (AMD EPYC).", "Our DFT code, r²SCAN DFPT Γ-point phonons, permittivity and Born charges with their ground state (16 atoms, 72 k-points, 200-point k-mesh for the density and further k-points of its own for the field's response): 6.0 min on 16 vCPUs (AMD EPYC).", "pydefect, finite-size charge corrections, 11 runs: 2 to 3 s each on 4 vCPUs (AMD EPYC), summing to 29 s.", "Its runs, timed or not, include those on the perfect crystal, and any on an element, but not those behind its hull of competing phases."]}}